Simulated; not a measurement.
{"material": "amorphous SiO₂/largely crystalline HfO₂ with an oxide layer of 50% Ta and 50% Y, at 3.6×10¹⁴ cations/cm²", "family": "thinner and thicker dipole layers between amorphous silica and largely crystalline hafnia", "design": {"dopant": "Y", "codopant": "Ta", "share": 50, "cations": 4}, "added_cations_1e14_per_cm2": {"Ta": 1.81, "Y": 1.81}, "method": "Learned potentials made this structure. NEP89 quenched the two films, and PET-MAD relaxed them, and then, with every mass set to 25 u, melted the middle of the stack at 5000 K, held it at 3200 K for 4.5 ps, cooled it to 1400 K in 9 ps and then to 100 K, and relaxed it. r²SCAN at 500 eV (PAW, Γ point, dipole correction) then relaxed it for up to 12 steps, towards 0.12 eV/Å. Atoms tagged 0 stayed where the potentials put them, and those tagged 2 moved as one body. The undoped stacks' and crystalline oxides' values were calculated beforehand in the DFT code, with the same PAW files. A threshold shift is the vacuum step of a blank, which is the same stack with a layer of HfO₂, less this stack's. The blank's layer has as many cations as this one. What HSE06 adds to the blank is taken from a blank with eight. No cell was tested for whether bonds still join the silica to the hafnia.", "check_against_measurements": "At this dose the method failed its check. With La, Al and Y, mean shifts from the blank were 0.165 V off, where predicting no shift gives 0.166, though the three came out in the measured order. From the stack with no layer, which wasn't the check's zero, they were 0.05 V off. The measured values were interpolated or scaled from other doses, and the other elements and quantities are unchecked at this one. Measured with Ta alone, in other stacks: about +0.1 V from a cap of unknown dose (Sato et al., VLSI Symposium 2008). Measured with Y alone, in other stacks: −0.14 V for 0.1 nm of its oxide, and −0.22 V for 0.7 nm (Zheng et al., IEEE Transactions on Electron Devices, 2022).", "limits": "There is no silicon channel, gate metal or fixed charge, and the layer was put at the interface by hand. The potentials have no explicit long-range electrostatics. PET-MAD's energies favour large dipoles more than r²SCAN's do, so it probably exaggerates differences between layers. The slab's free faces can set its gap. The melt's height is fixed by an assumed volume for each oxide, which the added thickness mostly repeats.", "note": "This is one small glass. Its step scatters from glass to glass by 0.6 to 1.2 V, depending on the layer, so only the mean of many is a prediction. A state's shares are as the DFT code divides it among the atoms, and another division would give other shares.", "zero_of_the_shifts": "The blank only adds HfO₂ to HfO₂, which should shift nothing, yet its vacuum step lies 0.21 ± 0.05 V from that of the stack with no layer, for an unknown cause. So the zero of these shifts is unsure by about that much, and those from the blank were mostly more negative than the measured ones. This layer's mean shift is negative from the blank and positive from the stack with no layer, so the calculation doesn't show which way it moves a threshold.", "threshold_shift_of_all_cells_V": {"mean": -0.13, "standard_error": 0.082, "cells": 127, "mean_from_the_stack_with_no_layer": 0.084}, "r2SCAN": {"vacuum_step_hafnia_less_silica_eV": -2.158, "slab_gap_eV": 3.847, "highest_filled_state_shares": {"O": 0.95, "Si": 0.02, "Hf": 0.03, "Ta": 0.0, "Y": 0.0}, "lowest_empty_state_shares": {"O": 0.4, "Si": 0.0, "Hf": 0.6, "Ta": 0.0, "Y": 0.0}, "threshold_shift_V": 0.272, "largest_force_left_eV_per_angstrom": 0.096, "dopants": {"Ta": {"effective_coordination_number": 4.6, "oxygen_bond_angstrom": 1.914, "share_of_its_oxygens_on_Si": 0.5, "share_of_its_oxygens_on_Hf": 0.4}, "Y": {"effective_coordination_number": 5.1, "oxygen_bond_angstrom": 2.278, "share_of_its_oxygens_on_Si": 0.55, "share_of_its_oxygens_on_Hf": 0.55}}, "Si_O_Si_bridges": 40, "oxygens_on_one_Si": 17, "O_O_bonds": 0}, "structure_from_the_learned_potentials": {"cell_angstrom": [10.5, 10.5, 29.0], "elements": "O O Si O Si Si Si O O O O Si O O O O O O O Si O Si O Si O Si Si O O Si O Si O O O O O Si O O Si O Si Si O O Si O O O O Si Si O O O Si O Si O O O O O O O O Si O Si Si O Hf O O Hf O Hf O O Hf O Hf O O O O O Hf Hf O O Hf O O O O Hf O O Hf O O O O O O O Hf Hf O O O O Hf O Hf O Hf Hf O O Hf Hf Hf O O Hf O O Hf O Hf O O O O Hf O Hf O O O O O O Ta O O O Y O Y O O Ta", "tags": "011100011011011010010101011011011011110001000101111110110001100010011101221111111222212112211211212112111122122121222221122211212222211122112121111111111111", "positions_angstrom": [[1.367, 3.552, 9.389], [9.881, 4.249, 11.091], [6.85, 4.917, 9.958], [5.18, 5.566, 13.458], [2.68, 0.043, 7.594], [1.785, 3.06, 7.893], [7.221, 2.867, 6.278], [4.767, 0.172, 12.177], [8.951, 8.787, 11.146], [1.906, 1.447, 7.826], [7.282, 0.176, 11.852], [4.223, 9.152, 12.398], [5.672, 4.278, 8.981], [10.137, 9.072, 17.617], [5.388, 8.023, 12.548], [3.459, 10.0, 8.94], [1.458, 6.461, 16.105], [0.466, 3.497, 6.968], [2.461, 7.602, 8.92], [2.382, 5.278, 16.735], [6.526, 1.433, 5.877], [0.236, 7.663, 16.486], [8.234, 2.994, 7.63], [8.166, 10.141, 10.642], [9.153, 5.465, 6.9], [6.079, 6.584, 12.57], [10.239, 1.242, 11.627], [6.089, 9.77, 7.111], [9.307, 0.793, 10.341], [6.166, 0.577, 12.947], [8.081, 5.749, 9.219], [0.076, 8.944, 11.23], [1.0, 2.258, 11.49], [5.876, 3.805, 6.491], [3.742, 3.427, 14.394], [0.778, 7.602, 11.775], [6.245, 5.968, 11.071], [0.93, 3.795, 10.912], [10.291, 7.312, 8.213], [7.688, 7.738, 7.688], [4.943, 3.433, 7.802], [7.488, 9.605, 16.267], [8.811, 6.591, 8.021], [9.366, 3.856, 6.748], [3.839, 0.305, 6.446], [3.517, 8.577, 11.054], [5.399, 0.698, 6.843], [1.761, 5.018, 11.602], [6.606, 9.638, 18.478], [8.222, 4.396, 13.278], [3.266, 9.202, 13.701], [1.328, 6.275, 12.574], [8.64, 3.602, 11.917], [5.242, 8.067, 8.901], [7.431, 3.668, 10.836], [0.032, 5.762, 13.43], [3.756, 8.474, 9.472], [8.5, 3.417, 5.358], [6.584, 8.789, 8.278], [10.031, 3.128, 14.905], [1.482, 8.791, 16.125], [1.533, 9.385, 7.298], [3.312, 3.668, 7.591], [7.314, 9.8, 9.327], [6.166, 10.001, 14.156], [0.505, 9.265, 9.69], [5.182, 1.82, 8.033], [5.969, 9.624, 15.693], [9.131, 2.134, 12.468], [4.69, 4.662, 14.696], [1.046, 8.33, 8.476], [0.33, 10.302, 12.149], [8.459, 9.558, 22.107], [4.961, 0.493, 23.634], [6.839, 6.562, 17.78], [1.501, 10.177, 17.809], [1.32, 9.397, 19.788], [5.205, 5.225, 17.892], [8.481, 6.699, 19.699], [4.819, 9.12, 20.082], [10.085, 2.663, 19.552], [10.207, 5.426, 21.826], [1.455, 4.306, 22.111], [3.209, 0.17, 21.823], [3.208, 5.417, 21.816], [10.109, 6.701, 17.721], [10.209, 0.175, 21.815], [1.466, 1.105, 16.124], [3.082, 7.846, 15.098], [6.709, 6.893, 23.208], [1.457, 0.492, 23.636], [1.361, 6.798, 19.907], [4.71, 10.36, 18.502], [1.454, 2.934, 23.585], [1.787, 3.784, 16.579], [8.51, 5.192, 15.894], [4.954, 2.935, 23.589], [8.508, 5.375, 18.085], [3.207, 2.891, 21.629], [4.953, 8.332, 15.789], [6.744, 2.772, 19.587], [8.456, 5.745, 23.642], [3.057, 5.772, 18.144], [1.482, 3.431, 19.838], [8.616, 9.276, 19.873], [2.958, 1.089, 18.344], [10.208, 8.148, 21.628], [6.708, 8.146, 21.624], [6.742, 7.876, 19.485], [10.209, 6.896, 23.213], [4.958, 5.744, 23.63], [5.004, 6.696, 19.418], [10.209, 2.899, 21.628], [8.513, 4.023, 19.999], [3.209, 6.89, 23.204], [3.208, 8.143, 21.62], [10.21, 1.642, 23.209], [6.71, 0.174, 21.817], [6.709, 1.64, 23.213], [3.388, 2.816, 19.418], [9.894, 3.724, 17.84], [8.46, 0.492, 23.635], [1.458, 9.557, 22.106], [3.209, 1.64, 23.213], [10.219, 7.884, 19.54], [4.975, 4.112, 19.931], [8.458, 8.187, 23.581], [3.133, 7.57, 19.563], [4.958, 8.185, 23.578], [8.46, 2.934, 23.583], [4.958, 4.302, 22.11], [6.709, 5.421, 21.819], [8.459, 4.309, 22.113], [6.888, 3.993, 18.032], [6.403, 2.007, 13.61], [2.511, 6.672, 13.572], [1.46, 8.185, 23.579], [4.96, 9.556, 22.107], [5.13, 1.513, 19.596], [8.47, 10.396, 17.847], [1.46, 5.744, 23.637], [7.494, 6.882, 13.363], [6.703, 2.895, 21.632], [8.832, 1.505, 16.502], [8.203, 1.488, 19.222], [5.913, 4.291, 15.683], [0.082, 2.45, 16.439], [5.075, 0.353, 16.48], [0.122, 1.125, 18.374], [9.685, 7.585, 15.252], [7.694, 3.011, 15.005], [4.155, 3.401, 17.635], [3.49, 2.078, 15.986], [3.802, 5.656, 15.818], [3.224, 8.948, 18.041], [8.913, 6.094, 14.311]]}, "structure_after_r2SCAN": {"cell_angstrom": [10.5, 10.5, 29.0], "elements": "O O Si O Si Si Si O O O O Si O O O O O O O Si O Si O Si O Si Si O O Si O Si O O O O O Si O O Si O Si Si O O Si O O O O Si Si O O O Si O Si O O O O O O O O Si O Si Si O Hf O O Hf O Hf O O Hf O Hf O O O O O Hf Hf O O Hf O O O O Hf O O Hf O O O O O O O Hf Hf O O O O Hf O Hf O Hf Hf O O Hf Hf Hf O O Hf O O Hf O Hf O O O O Hf O Hf O O O O O O Ta O O O Y O Y O O Ta", "tags": "011100011011011010010101011011011011110001000101111110110001100010011101221111111222212112211211212112111122122121222221122211212222211122112121111111111111", "positions_angstrom": [[1.367, 3.552, 9.389], [9.87, 4.131, 11.078], [6.876, 4.868, 9.938], [5.215, 5.261, 13.365], [2.68, 0.043, 7.594], [1.785, 3.06, 7.893], [7.221, 2.867, 6.278], [4.802, -0.004, 12.306], [8.953, 8.738, 11.128], [1.906, 1.447, 7.826], [7.294, 0.162, 11.8], [4.213, 8.986, 12.456], [5.672, 4.278, 8.981], [10.282, 8.57, 17.575], [5.292, 7.78, 12.594], [3.459, 10.0, 8.94], [1.544, 6.074, 16.056], [0.466, 3.497, 6.968], [2.461, 7.602, 8.92], [2.473, 4.858, 16.602], [6.526, 1.433, 5.877], [0.321, 7.25, 16.429], [8.234, 2.994, 7.63], [8.195, 10.105, 10.617], [9.153, 5.465, 6.9], [6.072, 6.392, 12.581], [10.274, 1.151, 11.609], [6.089, 9.77, 7.111], [9.354, 0.73, 10.31], [6.244, 0.352, 12.996], [8.081, 5.749, 9.219], [0.079, 8.876, 11.217], [1.025, 2.177, 11.477], [5.876, 3.805, 6.491], [3.888, 3.051, 14.294], [0.768, 7.518, 11.741], [6.29, 5.899, 11.06], [0.927, 3.712, 10.907], [10.291, 7.312, 8.213], [7.688, 7.738, 7.688], [4.943, 3.433, 7.802], [7.676, 9.158, 16.174], [8.811, 6.591, 8.021], [9.366, 3.856, 6.748], [3.839, 0.305, 6.446], [3.516, 8.556, 11.06], [5.399, 0.698, 6.843], [1.76, 4.935, 11.571], [6.766, 9.085, 18.375], [8.21, 4.169, 13.282], [3.313, 9.024, 13.805], [1.298, 6.18, 12.526], [8.63, 3.46, 11.876], [5.242, 8.067, 8.901], [7.432, 3.586, 10.793], [-0.004, 5.614, 13.337], [3.756, 8.474, 9.472], [8.5, 3.417, 5.358], [6.584, 8.789, 8.278], [10.163, 2.738, 14.808], [1.553, 8.396, 16.037], [1.533, 9.385, 7.298], [3.312, 3.668, 7.591], [7.314, 9.8, 9.327], [6.425, 9.649, 14.059], [0.505, 9.265, 9.69], [5.182, 1.82, 8.033], [6.169, 9.198, 15.57], [9.132, 2.005, 12.435], [4.768, 4.334, 14.596], [1.046, 8.33, 8.476], [0.342, 10.217, 12.156], [8.616, 8.953, 21.995], [5.118, -0.112, 23.522], [6.988, 6.031, 17.697], [1.654, 9.693, 17.727], [1.52, 8.829, 19.693], [5.36, 4.688, 17.746], [8.626, 6.153, 19.625], [4.949, 8.573, 19.954], [10.238, 2.148, 19.435], [10.363, 4.821, 21.713], [1.611, 3.702, 21.999], [3.366, -0.435, 21.71], [3.364, 4.812, 21.704], [10.205, 6.215, 17.626], [10.366, -0.43, 21.702], [1.633, 0.667, 16.05], [3.199, 7.521, 15.081], [6.866, 6.288, 23.095], [1.614, -0.113, 23.523], [1.511, 6.244, 19.751], [4.875, 9.82, 18.374], [1.611, 2.329, 23.473], [1.914, 3.357, 16.436], [8.637, 4.806, 15.835], [5.11, 2.33, 23.477], [8.659, 4.868, 17.998], [3.363, 2.286, 21.517], [5.159, 7.909, 15.631], [6.89, 2.249, 19.464], [8.613, 5.14, 23.529], [3.222, 5.262, 18.004], [1.641, 2.887, 19.737], [8.766, 8.734, 19.792], [3.114, 0.546, 18.275], [10.364, 7.543, 21.516], [6.864, 7.542, 21.512], [6.88, 7.323, 19.376], [10.365, 6.291, 23.101], [5.115, 5.139, 23.518], [5.146, 6.152, 19.308], [10.366, 2.294, 21.515], [8.645, 3.475, 19.892], [3.366, 6.285, 23.092], [3.365, 7.538, 21.508], [10.366, 1.037, 23.097], [6.866, -0.431, 21.705], [6.866, 1.035, 23.1], [3.55, 2.275, 19.289], [10.055, 3.229, 17.738], [8.616, -0.113, 23.523], [1.615, 8.952, 21.994], [3.365, 1.035, 23.101], [10.365, 7.335, 19.447], [5.143, 3.553, 19.811], [8.614, 7.582, 23.468], [3.278, 7.04, 19.423], [5.114, 7.58, 23.466], [8.617, 2.329, 23.47], [5.114, 3.697, 21.998], [6.866, 4.816, 21.707], [8.615, 3.704, 22.0], [7.058, 3.43, 17.856], [6.412, 1.718, 13.803], [2.498, 6.532, 13.515], [1.617, 7.581, 23.467], [5.116, 8.951, 21.994], [5.3, 0.972, 19.458], [8.63, 9.898, 17.758], [1.617, 5.14, 23.524], [7.464, 6.686, 13.41], [6.86, 2.29, 21.519], [9.006, 1.05, 16.408], [8.34, 0.967, 19.099], [5.982, 4.058, 15.637], [0.232, 1.995, 16.307], [5.264, -0.104, 16.386], [0.269, 0.595, 18.307], [9.717, 7.264, 15.249], [7.829, 2.709, 15.05], [4.3, 2.864, 17.498], [3.662, 1.609, 15.795], [3.82, 5.297, 15.639], [3.385, 8.404, 17.855], [8.9, 5.833, 14.282]]}, "run_times": ["melt and quench of 2 cells with the learned potential PET-MAD, 64 runs (156 atoms): 2,221 to 5,518 s each on 4 vCPUs (AMD EPYC, Intel Xeon).", "r²SCAN relaxation, 127 runs (156 atoms): 96 to 543 s each on 16 vCPUs (AMD EPYC, Intel Xeon).", "HSE06 single point, 4 runs (156 atoms): 345 to 803 s each on 16 vCPUs (AMD EPYC, Intel Xeon)."]}